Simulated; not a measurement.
{"formula": "GeVF4", "space_group": "Pmn2_1", "property": "band gap and magnetic moments under pressure", "method": {"name": "r²SCAN+U (U = 1 eV on V), from cells of slightly less and more volume with the shape and atoms relaxed, at 0 K", "program": "dft", "known_error": "In our tests of r²SCAN on nine mostly stiff crystals without moments, the gap's dE/d ln V was on average 1.0 eV from the measured one and its dE/dP 7 meV per GPa, though a soft crystal's error per GPa can be many times that, and those tests say nothing of a magnet's slopes."}, "notes": ["The remaining notes are on the crystal's structure and ground state.", "In our tests on five chlorides and bromides, the gap in r²SCAN with a U was up to 1.5 eV too narrow. We have tested no fluoride, whose gap may be several eV too narrow.", "r²SCAN+U can choose the wrong magnetic order, or give one to a crystal that really has none."], "caution": "Some of these results are doubtful; see the notes after them.", "structure": {"cell": {"a": 5.488, "b": 5.584, "c": 5.404}, "sites": [["Ge", "2a", 0, 0.0767, 0], ["V", "2a", 0, 0.5339, 0.429], ["F", "2a", 0, 0.2733, 0.6849], ["F", "2a", 0, 0.8921, 0.3324], ["F", "4b", 0.222, 0.3295, 0.1632]], "relaxed_in": "r²SCAN+U (U = 1 eV on V)", "starting_structure": "a calculated one from the Alexandria database"}, "values": {"gap_slope_with_pressure_meV_per_GPa": 30.8, "gap_slope_with_log_volume_eV": -1.25, "least_direct_gap_slope_with_log_volume_eV": -1.04, "log_moment_slope_with_log_volume": 0.01, "hydrostatic_bulk_modulus_GPa": 40.4}, "ground_state": {"method": "r²SCAN+U", "program": "dft", "energy_above_hull_meV_per_atom": 236, "band_gap_eV": 2.12, "magnetic_order": "ferromagnetic", "kind_of_order_is_decided_in_this_method": false}, "notes_on_the_results": {"notes": ["With 2% less and more volume (steps of 0.02 in ln V), and the shape and atoms relaxed, in the same magnetic order, the pressure changes by +0.86 and −0.76 GPa, which is a bulk modulus of 40.4 GPa. Each 1% of volume changes a by 0.50%, b by 0.58% and c by −0.07%.", "The r²SCAN+U gap changes by +23 meV when squeezed and by −27 meV when stretched, so dE/d ln V is −1.25 eV and dE/dP is 30.8 meV per GPa.", "The least direct gap changes by +20 meV when squeezed and by −22 meV when stretched, so its dE/d ln V is −1.04 eV and its dE/dP is 25.7 meV per GPa.", "The integral of the spin density's size, which is 0.51 μB per atom, changes by −0.02% when squeezed and by +0.01% when stretched, so d ln m/d ln V is 0.01. The net moment doesn't change.", "A small strain leads to a lower energy, so the structure may be unstable, and these results are for it with its symmetry kept.", "The remaining notes are on the crystal's structure and ground state.", "The magnetic order is undecided, since the lowest states are too close to rank with confidence.", "The gap depends on the order: in r²SCAN+U and on the same k-points, another state, with opposed spins and no net moment, has a gap that is 0.13 eV wider."]}, "run_times": {"this_property": ["r²SCAN+U relaxation in a fixed cell, 6 runs (12 atoms, 250 k-points, spin-polarised): from 22 s (2 steps) to 57 s (7 steps) on 16 vCPUs (AMD EPYC), summing to 4.2 min.", "r²SCAN+U single point with band energies, 3 runs (12 atoms, 250 k-points, spin-polarised): from 16 s (bands at 54 k-points) to 23 s (bands at 56 k-points) on 16 vCPUs (AMD EPYC), summing to 59 s.", "Together these used 82 vCPU-minutes."]}}